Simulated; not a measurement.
{"material": "SnS on BiOBr", "family": "stacked monolayers of unlike semiconductors", "design": {"first": "BiOBr", "second": "SnS"}, "what": "The band offsets of one monolayer on another. The barrier for an electron is the second sheet's conduction edge less the first's, and for a hole the first's valence edge less the second's. Where a sheet's two faces are of different elements, the one named last faces the other sheet. A polar sheet's free structure may be given either way up. No sheet's stability was tested. Structures are Cartesian, in Å.", "method": "Each free sheet is relaxed in r²SCAN+rVV10 within its structure type, after a rough relaxation in PBEsol. Its band edges against the vacuum are HSE06's, with r²SCAN's shift by spin–orbit coupling. A slightly strained common cell, relaxed in r²SCAN+rVV10, adds the dipole that joining makes. It stands for a twisted or incommensurate stack, on which the spacing and binding depend. The sheets' mixing of states and screening of each other are left out, as are excitons, and an alloy is one ordered cell. All is in VASP, without spin polarisation.", "check_against_measurements": {"summary": "No barrier for electrons was scored against a measurement in this family. Five between dichalcogenides of Mo, W or Pt were missed by 0.07 eV on average (Baranowski 2017, Li 2021, Catanzaro 2023, Zhao 2024, Zhang 2025). The one that was found for another sheet, from MoS₂ into BN, is converted from two measurements for holes that disagree (Xing 2020, Huberich 2026), and the calculation is 1.3 eV under their mean. The barrier for holes failed its check, mostly through doubtful measurements that it missed by up to 2.8 eV, as from WSe₂ into SnS₂ (Zribi 2019). It was 0.4 to 0.5 eV too small into BN from three dichalcogenides (Ulstrup 2019, Sushko 2020, Magorrian 2022), and 0.4 too large from MoSe₂ into PbI₂ (Xiao 2020). From WS₂ into GaS it is 0.97 eV, against 0.58 for stoichiometric GaS and 0.92 for a sulphur-poor film (Lu 2021). The least change below is a guess from those misses. No binding energy was checked.", "properties": {"barrier for electrons": {"bar": "unchecked", "least_change_taken_as_resolved": "0.6 eV"}}, "failed": {"barrier for holes": "an error in a change of 1.12 eV, against a bar of 0.35 and 1.07 for predicting no change, mostly through three doubtful measurements among nine"}}, "first": {"name": "BiOBr", "formula": "BiOBr", "structure_type": "square, like PbFCl", "edges_against_the_facing_vacuum_eV": {"r2SCAN": {"valence": -7.564, "conduction": -4.671}, "HSE06": {"valence": -7.965, "conduction": -4.554}, "HSE06_with_spin_orbit_shift": {"valence": -7.905, "conduction": -4.822}}, "edges_in_this_cell's_zone": ["0.43 Å⁻¹ from Γ", "Γ"], "gap_eV": 3.083, "least_direct_gap_eV": 3.576, "vacuum_rise_from_far_to_facing_side_eV": 0.0, "before_relaxing": {"symbols": ["Br", "Bi", "O", "O", "Bi", "Br"], "cell": [[3.876, 0.0, 0.0], [0.0, 3.876, 0.0], [0.0, 0.0, 19.5568]], "positions": [[0.0, 1.938, 7.0], [1.938, 0.0, 8.57], [0.0, 0.0, 9.7784], [1.938, 1.938, 9.7784], [0.0, 1.938, 10.9868], [1.938, 0.0, 12.5568]]}, "relaxed": {"symbols": ["Br", "Bi", "O", "O", "Bi", "Br"], "cell": [[3.898325, 0.0, 0.0], [0.0, 3.898325, 0.0], [0.0, 0.0, 19.696938]], "positions": [[0.0, 1.949162, 7.0], [1.949162, 0.0, 8.593389], [0.0, 0.0, 9.848469], [1.949162, 1.949162, 9.848469], [0.0, 1.949162, 11.103549], [1.949162, 0.0, 12.696938]]}}, "second": {"name": "SnS", "formula": "SnS", "structure_type": "puckered, like black phosphorus", "edges_against_the_facing_vacuum_eV": {"r2SCAN": {"valence": -4.925, "conduction": -3.03}, "HSE06": {"valence": -5.128, "conduction": -2.912}, "HSE06_with_spin_orbit_shift": {"valence": -5.123, "conduction": -2.997}}, "edges_in_this_cell's_zone": ["0.56 Å⁻¹ from Γ", "0.66 Å⁻¹ from Γ"], "gap_eV": 2.126, "least_direct_gap_eV": 2.324, "vacuum_rise_from_far_to_facing_side_eV": -0.0, "before_relaxing": {"symbols": ["Sn", "S", "Sn", "S"], "cell": [[4.026, 0.0, 0.0], [0.0, 4.4408, 0.0], [0.0, 0.0, 16.5864]], "positions": [[0.0, 0.177632, 9.5864], [2.013, 2.042768, 9.5864], [2.013, 2.398032, 7.0], [0.0, -0.177632, 7.0]]}, "relaxed": {"symbols": ["Sn", "S", "Sn", "S"], "cell": [[3.966142, 0.0, 0.0], [0.0, 4.347258, 0.0], [0.0, 0.0, 16.953471]], "positions": [[0.0, 0.215361, 9.953471], [1.983071, 1.958268, 9.53263], [1.983071, 2.38899, 7.0], [0.0, 4.131897, 7.420841]]}}, "alignment": "type II, with electrons in BiOBr and holes in SnS, 0.26 eV apart", "barriers_from_first_into_second_eV": {"electron": 1.865, "hole": -2.822}, "stack": {"principal_strains": [[0.0167, -0.0119], [0.0123, -0.0159]], "spacing_A": 3.449, "rigid_binding_meV_per_A2": 13.47, "rise_of_second_sheet_by_the_dipole_eV": 0.04, "before_relaxing": {"symbols": ["Br", "Bi", "O", "O", "Bi", "Br", "Br", "Bi", "O", "O", "Bi", "Br", "Br", "Bi", "O", "O", "Bi", "Br", "Br", "Bi", "O", "O", "Bi", "Br", "Br", "Bi", "O", "O", "Bi", "Br", "Br", "Bi", "O", "O", "Bi", "Br", "Br", "Bi", "O", "O", "Bi", "Br", "Br", "Bi", "O", "O", "Bi", "Br", "Br", "Bi", "O", "O", "Bi", "Br", "Sn", "S", "Sn", "S", "Sn", "S", "Sn", "S", "Sn", "S", "Sn", "S", "Sn", "S", "Sn", "S", "Sn", "S", "Sn", "S", "Sn", "S", "Sn", "S", "Sn", "S", "Sn", "S", "Sn", "S", "Sn", "S"], "cell": [[8.705725, 0.0, 0.0], [3.916456, 15.783755, 0.0], [0.0, 0.0, 26.502409]], "positions": [[9.865742, 10.522504, 7.0], [9.067531, 13.153129, 8.593389], [10.784555, 12.276254, 9.848469], [8.148718, 11.399379, 9.848469], [9.865742, 10.522504, 11.103549], [9.067531, 13.153129, 12.696938], [8.028115, 7.015003, 7.0], [7.229904, 9.645628, 8.593389], [8.946928, 8.768753, 9.848469], [6.311091, 7.891878, 9.848469], [8.028115, 7.015003, 11.103549], [7.229904, 9.645628, 12.696938], [6.190489, 3.507502, 7.0], [5.392278, 6.138127, 8.593389], [7.109302, 5.261252, 9.848469], [4.473465, 4.384377, 9.848469], [6.190489, 3.507502, 11.103549], [5.392278, 6.138127, 12.696938], [4.352863, 0.0, 7.0], [3.554651, 2.630626, 8.593389], [5.271676, 1.753751, 9.848469], [2.635839, 0.876876, 9.848469], [4.352863, 0.0, 11.103549], [3.554651, 2.630626, 12.696938], [6.431692, 12.276254, 7.0], [5.633481, 14.90688, 8.593389], [7.350505, 14.030005, 9.848469], [4.714668, 13.15313, 9.848469], [6.431692, 12.276254, 11.103549], [5.633481, 14.90688, 12.696938], [4.594066, 8.768753, 7.0], [3.795855, 11.399379, 8.593389], [5.512879, 10.522503, 9.848469], [2.877042, 9.645628, 9.848469], [4.594066, 8.768753, 11.103549], [3.795855, 11.399379, 12.696938], [2.75644, 5.261252, 7.0], [1.958228, 7.891877, 8.593389], [3.675253, 7.015002, 9.848469], [9.745141, 6.138127, 9.848469], [2.75644, 5.261252, 11.103549], [1.958228, 7.891877, 12.696938], [0.918813, 1.753751, 7.0], [8.826327, 4.384376, 8.593389], [1.837626, 3.507501, 9.848469], [7.907514, 2.630626, 9.848469], [0.918813, 1.753751, 11.103549], [8.826327, 4.384376, 12.696938], [11.703368, 14.030005, 7.0], [6.988701, 0.876875, 8.593389], [0.0, 0.0, 9.848469], [9.986344, 14.90688, 9.848469], [11.703368, 14.030005, 11.103549], [6.988701, 0.876875, 12.696938], [4.551196, 12.007816, 16.548938], [6.350901, 10.034847, 16.969779], [6.782178, 10.034847, 19.502409], [8.472782, 12.007816, 19.081568], [8.904059, 12.007816, 16.548938], [10.703764, 10.034847, 16.969779], [11.135041, 10.034847, 19.502409], [4.119919, 12.007816, 19.081568], [4.660298, 8.061878, 16.548938], [6.460003, 6.088908, 16.969779], [6.89128, 6.088908, 19.502409], [8.581883, 8.061878, 19.081568], [9.01316, 8.061878, 16.548938], [2.10714, 6.088908, 16.969779], [2.538417, 6.088908, 19.502409], [4.229021, 8.061878, 19.081568], [4.7694, 4.115939, 16.548938], [6.569104, 2.142969, 16.969779], [7.000382, 2.142969, 19.502409], [8.690985, 4.115939, 19.081568], [9.122262, 4.115939, 16.548938], [2.216242, 2.142969, 16.969779], [2.647519, 2.142969, 19.502409], [4.338122, 4.115939, 19.081568], [0.525639, 0.17, 16.548938], [6.2418, 13.980786, 16.969779], [6.673077, 13.980786, 19.502409], [4.447224, 0.17, 19.081568], [4.878501, 0.17, 16.548938], [10.594662, 13.980786, 16.969779], [11.025939, 13.980786, 19.502409], [8.800086, 0.17, 19.081568]]}, "relaxed": {"symbols": ["Br", "Bi", "O", "O", "Bi", "Br", "Br", "Bi", "O", "O", "Bi", "Br", "Br", "Bi", "O", "O", "Bi", "Br", "Br", "Bi", "O", "O", "Bi", "Br", "Br", "Bi", "O", "O", "Bi", "Br", "Br", "Bi", "O", "O", "Bi", "Br", "Br", "Bi", "O", "O", "Bi", "Br", "Br", "Bi", "O", "O", "Bi", "Br", "Br", "Bi", "O", "O", "Bi", "Br", "Sn", "S", "Sn", "S", "Sn", "S", "Sn", "S", "Sn", "S", "Sn", "S", "Sn", "S", "Sn", "S", "Sn", "S", "Sn", "S", "Sn", "S", "Sn", "S", "Sn", "S", "Sn", "S", "Sn", "S", "Sn", "S"], "cell": [[8.705725, 0.0, 0.0], [3.916456, 15.783755, 0.0], [0.0, 0.0, 26.090085]], "positions": [[9.865926, 10.52259, 7.00056], [9.067735, 13.152752, 8.592568], [10.782843, 12.2753, 9.859], [8.147796, 11.3993, 9.829183], [9.867908, 10.518213, 11.095401], [9.079306, 13.176157, 12.675583], [8.027579, 7.016112, 7.000385], [7.228924, 9.643517, 8.591192], [8.948536, 8.769697, 9.860346], [6.312223, 7.891623, 9.827372], [8.027444, 7.018644, 11.097299], [7.226128, 9.651123, 12.70847], [6.191906, 3.505026, 7.000607], [5.394564, 6.139136, 8.591112], [7.106314, 5.2619, 9.859758], [4.474304, 4.382996, 9.829295], [6.186526, 3.50466, 11.094074], [5.39887, 6.132192, 12.700453], [4.35313, -0.000698, 7.000332], [3.554371, 2.628597, 8.591017], [5.271698, 1.752499, 9.860554], [2.634325, 0.87468, 9.82985], [4.354941, 0.001178, 11.105888], [3.543533, 2.621527, 12.696413], [6.431167, 12.277223, 7.000306], [5.635588, 14.904261, 8.592067], [7.351496, 14.030298, 9.860985], [4.715795, 13.152119, 9.827227], [6.434009, 12.273335, 11.092097], [5.643821, 14.896251, 12.698388], [4.595998, 8.766731, 7.000581], [3.796503, 11.399497, 8.593489], [5.514346, 10.520405, 9.860478], [2.876442, 9.641718, 9.829952], [4.593705, 8.767114, 11.102021], [3.778125, 11.37759, 12.657532], [2.756702, 5.25921, 7.0], [1.959686, 7.889796, 8.591557], [3.676085, 7.012102, 9.861279], [9.746448, 6.140392, 9.829539], [2.759874, 5.261031, 11.095012], [1.967972, 7.891264, 12.700448], [0.918717, 1.755743, 7.00061], [8.825797, 4.383381, 8.595048], [1.840743, 3.506451, 9.858891], [7.907262, 2.628096, 9.826814], [0.923119, 1.748995, 11.093838], [8.824642, 4.396759, 12.640829], [11.704855, 14.02649, 7.000725], [6.98925, 0.877328, 8.591077], [0.000658, -0.000997, 9.861386], [9.989369, 14.908822, 9.830436], [11.699641, 14.03366, 11.095235], [6.988075, 0.877738, 12.706594], [4.552069, 11.995738, 16.162717], [6.352554, 10.060414, 16.55364], [6.783, 10.007992, 19.090085], [8.475553, 12.032388, 18.685742], [8.889697, 11.969732, 16.143369], [10.710571, 10.055732, 16.530621], [11.13333, 10.006377, 19.077469], [4.118844, 12.035896, 18.698854], [4.659077, 8.045155, 16.115165], [6.45774, 6.117361, 16.544454], [6.886446, 6.070114, 19.08632], [8.585722, 8.088069, 18.66409], [9.003954, 8.037258, 16.122328], [2.110026, 6.119489, 16.532253], [2.538559, 6.068719, 19.075668], [4.229538, 8.087726, 18.651743], [4.764393, 4.096112, 16.128053], [6.564054, 2.166619, 16.541624], [6.994029, 2.113979, 19.085203], [8.691147, 4.142328, 18.716382], [9.113602, 4.083021, 16.179397], [2.231377, 2.164969, 16.545912], [2.653011, 2.116301, 19.082825], [4.338566, 4.14338, 18.666921], [0.520598, 0.151167, 16.131864], [6.252805, 14.016048, 16.548055], [6.676066, 13.962077, 19.085609], [4.450116, 0.195119, 18.648467], [4.871712, 0.14683, 16.106076], [10.586014, 14.00438, 16.527028], [11.019674, 13.959747, 19.076588], [0.095333, 0.196578, 18.669037]]}}, "run_times": ["r²SCAN+rVV10 relaxation of a free sheet in VASP, on 8×8 k-points, 2 runs (4 to 6 atoms): 520 to 1,563 s each on 16 vCPUs (AMD EPYC).", "r²SCAN and HSE06 bands of a free sheet in VASP, on 12×12 k-points, 2 runs (4 to 6 atoms): 526 to 623 s each on 16 vCPUs (AMD EPYC, Intel Xeon).", "r²SCAN bands of a free sheet with spin–orbit coupling in VASP, on 24×24 k-points (6 atoms): 733 s on 16 vCPUs (AMD EPYC).", "r²SCAN bands of a free sheet with spin–orbit coupling in VASP, on 36×36 k-points (4 atoms): 2,094 s on 16 vCPUs (AMD EPYC).", "r²SCAN+rVV10 search for the stack's spacing in VASP, on 3×2 k-points (86 atoms): 5,208 s on 60 vCPUs (AMD EPYC).", "r²SCAN+rVV10 relaxation of the stack in VASP, on 3×2 k-points (86 atoms): 3,566 s on 60 vCPUs (AMD EPYC).", "r²SCAN+rVV10 energy and dipole of the stack in VASP, on 3×2 k-points (86 atoms): 15,481 s on 60 vCPUs (AMD EPYC).", "r²SCAN+rVV10 energy and dipole of the stack's lower sheet in VASP, on 3×2 k-points (54 atoms): 958 s on 60 vCPUs (AMD EPYC).", "r²SCAN+rVV10 energy and dipole of the stack's upper sheet in VASP, on 3×2 k-points (32 atoms): 776 s on 60 vCPUs (AMD EPYC)."]}